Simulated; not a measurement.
{"formula": "CdIn4P4S", "space_group": "R3m", "property": "piezoelectric response", "method": {"name": "r²SCAN+rVV10, from the Berry phases and stresses of strained cells, the Born charges and the vibrations at Γ, at 0 K, with the response to a field in r²SCAN", "program": "dft", "known_error": "In our tests of r²SCAN on three crystals like wurtzite, d₃₃ was 2 to 20% from the measured one, and a soft crystal's coefficients, or those whose electrons' and atoms' parts largely cancel, can be much further off."}, "notes": ["The coefficients are the independent ones of one domain, in Voigt's notation, with x along a and y in the plane of a and b. e is for a held strain, and d for a free crystal."], "caution": "Some of these results are doubtful; see the notes after them.", "structure": {"cell": {"a": 4.156, "c": 51.002}, "sites": [["Cd", "3a", 0, 0, 0], ["In", "3a", 0, 0, 0.1988], ["In", "3a", 0, 0, 0.3988], ["In", "3a", 0, 0, 0.5985], ["In", "3a", 0, 0, 0.7988], ["P", "3a", 0, 0, 0.0491], ["P", "3a", 0, 0, 0.2492], ["P", "3a", 0, 0, 0.4491], ["P", "3a", 0, 0, 0.8491], ["S", "3a", 0, 0, 0.6475]], "relaxed_in": "r²SCAN+rVV10", "starting_structure": "a calculated one, made by putting other elements into a structure from the Materials Project or the Crystallography Open Database and relaxing it with the learned potential PET-OMat"}, "values": {"largest_longitudinal_e_C_per_m2": 0.16, "largest_longitudinal_d_pC_per_N": 1.8, "largest_shear_d_pC_per_N": 2.8, "size_of_hydrostatic_d_pC_per_N": 0.3, "largest_longitudinal_g_mV_m_per_N": 16.6, "largest_thickness_coupling_k2_percent": 0.2, "largest_shear_thickness_coupling_k2_percent": 0.3, "largest_clamped_film_e31f_C_per_m2": 0.13, "largest_harvesting_figure_GPa": 0.2, "e_C_per_m2": {"e15": -0.07, "e22": -0.08, "e31": -0.05, "e33": 0.16}, "d_pC_per_N": {"d15": -2.2, "d22": -0.9, "d31": -0.7, "d33": 1.8}, "elastic_constants_GPa": {"C11": 117, "C12": 48.4, "C13": 41.3, "C33": 124, "C44": 25.2, "C14": -10.3}}, "ground_state": {"method": "r²SCAN+rVV10", "program": "dft", "energy_above_hull_meV_per_atom": 9, "magnetic_order": "none"}, "notes_on_the_results": {"notes": ["The longitudinal e is largest in size along c, at +0.16 C/m². Of that, −0.87 comes from the electrons with the atoms held, and +1.03 from the atoms' shifts, to which the vibration at 287 cm⁻¹ (52% P, 26% S and 19% In, by kinetic energy) gives +1.01.", "A plate's most nearly longitudinal thickness vibration has a coupling k² of up to 0.2%, with the plate's normal along c. Along it, the static permittivity with the cell held is 11.9, and the stiffness against stretching is 124 GPa. A shear thickness vibration's k² is up to 0.3%, with the normal along (x, y, z) = (0.00, 0.57, 0.82).", "In a film that its substrate holds in the plane, the transverse coefficient e₃₁,f, which is the charge on its faces for a stretch in the plane, is up to 0.13 C/m² in size, with the film's normal along (x, y, z) = (0.00, −0.82, 0.57). The harvesting figure e₃₁,f²/ε is up to 0.2 GPa, with the normal along (x, y, z) = (0.00, −0.82, 0.57), where the film's relative permittivity is 12.0.", "In size, the largest longitudinal d is 1.8 pC/N, along c. The largest voltage coefficient g of a plate with electrodes on its faces, which is d over the free crystal's permittivity, both along its normal, is 16.6 mV m/N, along c. The largest shear coefficient of any cut is 2.8 pC/N in size, with the field along (x, y, z) = (0.00, 0.55, 0.83), and the shear in a plane that contains the field. The hydrostatic coefficient, which is the polarisation that an equal pressure on all sides gives, is 0.3 pC/N in size. For a field along the polar axis, in whichever sense gives the larger result, the least of the three principal strain coefficients is −0.7 pC/N. That is no further from zero than its error of 0.8 pC/N, so its sign isn't settled.", "The electrons' and the atoms' parts largely cancel, so e and the figures that follow from it are rough.", "The remaining notes are on the crystal's structure and ground state.", "At its size, the gap in r²SCAN+rVV10 is typically 20 to 40% too narrow, by our tests, and can be under half the real one."]}, "run_times": {"this_property": ["r²SCAN+rVV10 finite-difference Γ-point phonons with their ground state (10 atoms, 121 k-points): 4.6 min on 16 vCPUs (AMD EPYC).", "r²SCAN DFPT permittivity and Born charges with their ground state (10 atoms, 121 k-points, 1,568-point k-mesh for the field's response in a reduced basis): 16 min on 16 vCPUs (Intel Xeon).", "r²SCAN+rVV10 single point with Berry-phase polarisation, 5 runs (10 atoms, 11×11×11 k-mesh): 97 s to 5.7 min each on 16 vCPUs, summing to 15 min.", "Together these used 9.5 vCPU-hours."]}}